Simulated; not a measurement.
{"formula": "Cs2SrNiF6", "space_group": "Fm-3m", "property": "magnetic ordering temperature, exchange couplings and magnons", "method": {"name": "r²SCAN+U (U = 2.4 eV on Ni) fit to collinear orders' energies, with a classical Monte Carlo", "program": "The DFT code and UppASD 6.0.2", "known_error": "On oxides and fluorides with a U it was mostly too low, and came within a quarter of the measured ordering temperature for 7 of 9 in our first test but only 1 of 11 in a second, where it gave 0.1 to 2 times the measured one, and it was far too high for a ferromagnetic iodide."}, "notes": ["These values belong to the calculated collinear order, which may well not be the real one, and another order would have others.", "The couplings are from the energies of collinear orders, with the relaxed crystal held. 10 runs were made, in cells of up to 40 atoms. The k-meshes have 16 to 36 points.", "The Curie–Weiss temperature is much rougher than an ordering temperature, and can have the wrong sign where couplings compete.", "A coupling's neighbours are the number of such pairs that an atom of its first site has, on average.", "With the same couplings, quantum spins S would have mean-field and Curie–Weiss temperatures (S + 1)/S times as large as these classical ones.", "With a U the couplings and magnons may still be too strong. Classical spins order too low, which can hide that in the temperature.", "The remaining notes are on the crystal's structure and ground state.", "In our tests on five chlorides and bromides, the gap in r²SCAN with a U was up to 1.5 eV too narrow. We have tested no fluoride, whose gap may be several eV too narrow.", "r²SCAN+U can choose the wrong magnetic order, or give one to a crystal that really has none."], "caution": "Some of these results are doubtful; see the notes after them.", "values": {"neel_temperature_K": 0.93, "mean_field_temperature_K": 1.3, "curie_weiss_temperature_K": -1.2, "model_keeps_the_order": true, "magnon_bandwidth_meV": 0.33, "mean_spins_with_what_they_induce_μB": {"Ni": 2.0}, "chief_couplings": [{"pair": "Ni–Ni", "distance_Å": 6.28, "neighbours": 12, "spins": "half opposed", "J_meV": 0.0}, {"pair": "Ni–Ni", "distance_Å": 8.89, "neighbours": 6, "spins": "opposed", "J_meV": -0.05}]}, "structure": {"cell": {"a": 8.887}, "sites": [["Cs", "8c", 0.25, 0.25, 0.25], ["Sr", "4a", 0, 0, 0], ["Ni", "4b", 0.5, 0.5, 0.5], ["F", "24e", 0.2707, 0, 0]], "relaxed_in": "r²SCAN+U (U = 2.4 eV on Ni)", "starting_structure": "a calculated one from the Alexandria database"}, "ground_state": {"method": "r²SCAN+U", "program": "dft", "energy_above_hull_meV_per_atom": 12, "magnetic_order": "antiferromagnetic", "kind_of_order_is_decided_in_this_method": false}, "notes_on_the_results": {"notes": ["They are fitted to E = −Σ J e·e over pairs of unit vectors, so a positive J favours parallel spins. There are 2 couplings, out to 8.9 Å, which take in those of longer bonds. The fit misses the energies by 0.00 meV per spin, where those energies span 0.33 meV per spin.", "All of one atom's couplings add up to: Ni +0.33 meV. In such a sum each counts as positive where it favours this order. In the model, parallel spins lie 0.32 meV per spin above this order, with the structure held.", "In the model this order is stable against every small turn, so no spiral, canting or other order lies lower.", "The order's stiffness depends on distant couplings, which stand in for all longer ones, so the Monte Carlo's figure is rough.", "The magnons are from linear spin-wave theory without anisotropy, and long waves travel at 0.25 km/s. But the long waves depend too much on distant couplings for that to be given as a value.", "The remaining notes are on the crystal's structure and ground state.", "The magnetic order is undecided, since the lowest states are too close to rank with confidence.", "The gap depends on the order: in r²SCAN+U and on the same k-points, another state, with a net moment of 2.0 μB per formula unit, has a gap that is 0.09 eV narrower."]}, "run_times": {"this_property": ["r²SCAN+U single point, 6 runs (spin-polarised): from 26 s (20 atoms, 32 k-points) to 78 s (40 atoms, 16 k-points) on 4 vCPUs (Intel Xeon), summing to 4.6 min.", "r²SCAN+U single point, 4 runs (40 atoms, spin-polarised): from 7 s (18 k-points) to 22 s (16 k-points) on 16 vCPUs, summing to 59 s.", "UppASD, classical Heisenberg Monte Carlo temperature scan with the model's ground state and spin waves (2 spins and 18 couplings per cell, supercells of some thousands of spins): 17 s on 16 vCPUs (AMD EPYC).", "Together these used 39 vCPU-minutes."]}}